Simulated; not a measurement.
{"formula": "Fe3Ni", "space_group": "Immm", "property": "relaxed structure and formation energy", "method": {"name": "r²SCAN", "program": "dft", "known_error": "On magnetic metals in our tests, it missed measured formation enthalpies by 0.08 eV per atom and volumes by 2% on average. Its competing phases and elements may have used any of our builds. Put on one zero, their energies agreed within 0.13 meV per atom in nine of ten, but about one magnetic run in fifty ended in another state."}, "notes": ["A learned potential took the relaxation's first steps, and DFT finished it. No distortion of lower symmetry was looked for, except any that an order of spins or orbitals brings, so the crystal may be unstable against one.", "The hull is built from a list of measured and predicted phases of these elements, in the same method. Most of those were relaxed by a learned potential and then loosely by DFT, which in a few left the potential's cell as it was.", "In our tests the cohesive energies of 22 transition metals missed by 0.4 eV per atom on average, and a compound carries its elements' errors in proportion.", "The states at the Fermi level are averaged over about 0.1 eV.", "A label such as Fe1 counts that element's sites, in the structure's order.", "The formation energy is relative to ferromagnetic bcc Fe and ferromagnetic fcc Ni.", "r²SCAN puts the magnetic metals Cr, Fe and Co too low in energy beside many of their compounds, so one that has been made can seem unstable, most of all where that element is among its competing phases. In our tests, the formation energies of CoSb, Co₂P, Zr₂Co, HfCo₂, FeGe, FeSi and Cr₃Si lay about 0.1 to 0.2 eV per atom above measured ones, but those of Pt's alloys with Cr or Fe (CrPt₃, FePt, FePt₃ and Fe₃Pt) lay about as far below.", "r²SCAN can give a metal moments that are too large, or that the real one lacks, and can choose the wrong order."], "structure": {"cell": {"a": 2.894, "b": 3.997, "c": 8.012}, "sites": [["Fe", "2a", 0, 0, 0], ["Fe", "4j", 0.5, 0, 0.2491], ["Ni", "2c", 0.5, 0.5, 0]], "relaxed_in": "r²SCAN", "before_relaxation": {"source": "a calculated one from the Alexandria database", "space_group": "Immm", "cell": {"a": 2.94, "b": 3.986, "c": 7.95}, "sites": [["Fe", "2a", 0, 0, 0], ["Fe", "4j", 0.5, 0, 0.2474], ["Ni", "2c", 0.5, 0.5, 0]]}}, "values": {"formation_energy_eV_per_atom": -0.036, "energy_above_hull_meV_per_atom": 30, "cohesive_energy_eV_per_atom": 4.7, "band_gap_eV": 0.0, "states_at_fermi_level_per_eV_per_atom": 0.79, "unenhanced_sommerfeld_coefficient_mJ_per_K2_per_mol_of_atoms": 1.87, "density_g_per_cm3": 8.11, "volume_Å3_per_atom": 11.58, "magnetic_order": "ferromagnetic", "kind_of_order_is_decided_in_this_method": true, "net_moment_μB_per_formula_unit": 9.23, "dimensions_of_bonding": 3, "is_polar": false, "nearest_neighbours_Å": {"Fe–Fe": 2.47, "Fe–Ni": 2.47}, "neighbours": {"Fe1": "10 Fe (4 at 2.47, 4 at 2.83 and 2 at 2.89 Å) and 4 Ni at 2.47 Å", "Fe2": "10 Fe (6 at 2.47, 2 at 2.83 and 2 at 2.89 Å) and 4 Ni (2 at 2.48 and 2 at 2.82 Å)", "Ni": "12 Fe (4 at 2.47, 4 at 2.48 and 4 at 2.82 Å) and 2 Ni at 2.89 Å"}, "lowest_mixture_of_other_formulas": [{"formula": "Fe8Ni", "space_group": "I4/mmm", "share_of_atoms": 0.643, "formation_energy_eV_per_atom": -0.044, "structure_is_from": "Alexandria"}, {"formula": "FeNi", "space_group": "P4/mmm", "share_of_atoms": 0.357, "formation_energy_eV_per_atom": -0.105, "structure_is_from": "the Materials Project"}], "energy_above_that_mixture_meV_per_atom": 30}, "notes_on_the_results": {"notes": ["Another structure of this formula, one built by analogy with a form of Fe₃Co, in space group P4/mmm, lies 5 meV per atom below the crystal, which counts as a tie, and has nearly the same volume."]}, "run_times": {"relaxation_and_ground_state": ["The learned potential PET-OMat, first guess at the structure, which DFT may not use (4 atoms): 11 s on 4 vCPUs (AMD EPYC).", "r²SCAN single point, 14 runs: from 5 s (4 atoms, 192 k-points, spin-polarised) to 30 s (8 atoms, 384 k-points, spin-polarised, light settings) on 4 vCPUs, summing to 3.1 min.", "r²SCAN single point, 5 runs (8 atoms, spin-polarised): from 5 s (480 k-points, light settings) to 18 s (384 k-points, light settings) on 16 vCPUs, summing to 52 s.", "r²SCAN relaxation, 6 runs (spin-polarised): from 12 s (8 atoms, 450 k-points, 3 steps) to 46 s (8 atoms, 512 k-points, 14 steps) on 16 vCPUs, summing to 2.4 min.", "r²SCAN single point with band energies (4 atoms, 5,184 k-points, bands at 656 k-points, spin-polarised): 15 s on 16 vCPUs (AMD EPYC).", "Together these used 69 vCPU-minutes."]}}